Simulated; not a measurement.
{"formula": "La2Co3NiSi4", "space_group": "P-4m2", "property": "magnetic ground state among collinear orders", "method": {"name": "r²SCAN", "program": "dft", "known_error": "On metals of V to Ni other than oxides and halides in our tests, it told rightly whether a magnet has a net moment or is an antiferromagnet in 82 of 96, made strong magnets' net moments 14% too large on average, and gave moments to 13 of 22 that have no magnetic order. Its competing phases and elements may have used any of our builds. Put on one zero, their energies agreed within 0.13 meV per atom in nine of ten, but about one magnetic run in fifty ended in another state."}, "notes": ["The moments are spins alone, and a site's is that within a sphere whose radius is about 0.4 of its atom's shortest bond.", "A label such as Co1 counts that element's sites, in the structure's order.", "r²SCAN puts the magnetic metals Cr, Fe and Co too low in energy beside many of their compounds, so one that has been made can seem unstable, most of all where that element is among its competing phases.", "Plain r²SCAN's moments in the antiferromagnetic metals that we tested were about right where the measured ones are large, but 1 to 2 μB too high where those are about 2 μB or less. Plain r²SCAN also gives moments, small or large, to many metals that have no magnetic order."], "caution": "Some of these results are doubtful; see the notes after them.", "structure": {"cell": {"a": 4.045, "c": 9.936}, "sites": [["La", "2g", 0, 0.5, 0.2487], ["Co", "1a", 0, 0, 0], ["Co", "1b", 0.5, 0.5, 0], ["Co", "1c", 0.5, 0.5, 0.5], ["Ni", "1d", 0, 0, 0.5], ["Si", "2g", 0, 0.5, 0.6132], ["Si", "2g", 0, 0.5, 0.8901]], "relaxed_in": "r²SCAN", "starting_structure": "a guess, made by putting other elements into another crystal's structure, and relaxing or resizing it with learned potentials"}, "values": {"magnetic_order": "antiferromagnetic", "kind_of_order_is_decided_in_this_method": false, "net_moment_μB_per_formula_unit": 0.0, "site_moments_μB": {"Co1": [0.83, -0.83], "Co2": [0.81, -0.81], "Co3": [1.28, -1.28]}, "list_of_orders": [{"order": "spins opposed in none of the Co1–Co2 pairs at 2.87 Å and all of the Co2–Co3 pairs at 4.92 Å", "energy_meV_per_magnetic_atom": -0.5}, {"order": "parallel spins", "energy_meV_per_magnetic_atom": 0}, {"order": "spins opposed in none of the Co1–Co2 pairs at 2.87 Å and half of the Co2–Co3 pairs at 4.92 Å", "energy_meV_per_magnetic_atom": 1.8}, {"order": "the ground state's order (spins opposed in half of the Co1–Co2 pairs at 2.87 Å and all of the Co2–Co3 pairs at 4.92 Å)", "energy_meV_per_magnetic_atom": 5.7}]}, "ground_state": {"method": "r²SCAN", "program": "dft", "energy_above_hull_meV_per_atom": 5}, "notes_on_the_results": {"notes": ["By their coarse meshes of k-points, the list's energies can be several meV off.", "The magnetic order is undecided, since the lowest states are too close to rank with confidence. One of them has a net moment of 2.8 μB per formula unit, and the values are for another. Spins are opposed in half of the Co1–Co2 pairs at 2.86 Å and in all of the Co1–Co1 pairs at 4.05 Å. The spins form alternating (112) layers, 2.5 Å apart.", "This is the lowest state found from 16 collinear starts. The list's distances and energies, per Co, are from rougher runs with fewer k-points, on the structure relaxed from parallel spins. With the two compared states relaxed and with the full k-points, this state lies 0.3 meV per Co below parallel spins. The order that is lowest in the list ends 2.5 meV per Co above this one. The list leaves out further states, from +7.1 up.", "In its magnetic order, a distortion strains the crystal by up to 0.7%, which is averaged out in the structure that is given."]}}